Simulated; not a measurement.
{"formula": "Fr4IBr3", "space_group": "Cmmm", "property": "refractive index and optical absorption", "method": {"name": "r²SCAN+rVV10 by independent particles, moved to HSE06's gap, without excitons, local fields, phonons or spin–orbit coupling", "program": "dft", "known_error": "In our tests on 54 crystals with direct gaps over 1.2 eV, it missed the refractive index measured below the gap by 3% on average, while Abbe numbers were about a quarter too high, and absorption near the edge was often only half the measured."}, "notes": ["If p, d or f levels of I form a band edge, spin–orbit coupling mixes them, which can brighten a weak or forbidden transition, though not one that parity forbids.", "The onsets rest on HSE06's gap, which is too narrow in such halides, and leave out excitons, which lower a real edge and so take back part of that error. In our tests on five, that gap lay from 1.5 eV under the measured edge of absorption to 0.3 above it.", "The remaining notes are on the crystal's structure and ground state.", "Nearly all the compounds of Fr from which the hull is built are copies of like elements' compounds, so a missing competing phase is likelier than usual.", "The gap of a halide in r²SCAN+rVV10 is typically 25 to 35% too narrow, by our tests.", "With spin–orbit coupling a gap in r²SCAN+rVV10 is usually too narrow, so it needn't be nearer the real one than the gap without."], "caution": "Some of these results are doubtful; see the notes after them.", "values": {"refractive_index_at_long_wavelengths": 1.67, "electronic_permittivity": 2.8, "refractive_index_at_589_nm": 1.7, "birefringence_at_long_wavelengths": 0.001, "birefringence_at_589_nm": 0.001, "abbe_number": 33, "onset_of_direct_absorption_at_1_per_μm_eV": 4.78, "onset_above_band_gap_eV": 0.12, "onset_of_direct_absorption_at_10_per_μm_eV": 5.64, "direct_absorption_at_589_nm_per_μm": 0, "efficiency_of_an_ideal_solar_cell_0.5_μm_thick_by_direct_absorption_percent": 0.0}, "structure": {"cell": {"a": 10.584, "b": 14.973, "c": 5.294}, "sites": [["Fr", "4g", 0.2376, 0, 0], ["Fr", "4j", 0, 0.2441, 0.5], ["I", "2c", 0.5, 0, 0.5], ["Br", "2d", 0, 0, 0.5], ["Br", "4e", 0.25, 0.25, 0]], "relaxed_in": "r²SCAN+rVV10", "starting_structure": "a guess, made by putting other elements into another crystal's structure, with its cell estimated from like compounds, by learned potentials and a fit to DFT's volumes"}, "ground_state": {"method": "r²SCAN+rVV10", "program": "dft", "energy_above_hull_meV_per_atom": 61, "magnetic_order": "none"}, "notes_on_the_results": {"notes": ["Every transition is moved up by 0.59 eV, which makes the least direct gap 4.66 eV, as in HSE06. That is also its band gap.", "The transition across r²SCAN+rVV10's least direct gap, at Γ, is weak: its Kane energy 2|p|²/m is 0.87 eV, as a mean over polarisations (0.00 along a, 0.00 along b and 2.6 along c). The first transition at that point whose mean Kane energy is 1 eV or more lies 0.08 eV higher.", "The polarisations' onsets lie close together: their spread, from where one reaches 1 per μm to where all do, is 0.08 eV.", "Up to 12 eV, the mean ε₂, smoothed by 0.1 eV, has peaks of 2.9 at 7.3 eV and 4.0 at 9.2 eV.", "Spin–orbit coupling, which is left out, narrows the least direct gap by 0.33 eV, and may move the onsets by as much."]}, "run_times": {"this_property": ["HSE06 single point with band energies (8 atoms, 12 k-points, bands at 4 k-points): 20 s on 16 vCPUs (Intel Xeon).", "r²SCAN+rVV10 single point with independent-particle optics, 2 runs (8 atoms, 54 k-points): 77 s (1 k-point for the optics, 30 empty bands) and 12 min (68 empty bands, k·p interpolation between the k-points) on 4 vCPUs (Intel Xeon).", "Together these used 58 vCPU-minutes."]}}